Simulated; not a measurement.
{"formula": "MnTi3Se6", "space_group": "R-3", "property": "plasma frequency and Fermi velocity", "method": {"name": "r²SCAN", "program": "The DFT code and BoltzTraP2 26.3.1", "known_error": "In our tests on 28 metals, its plasma frequencies missed the measured ones by 13% in the median and were mostly too high, most of all in the magnets Fe and FeSn, at 1.7 and 2.6 times the measured."}, "notes": ["BoltzTraP2 interpolated the bands from 455 irreducible k-points. The sums over the Fermi surface are at 300 K, without spin–orbit coupling. The plasma frequency is Drude's, unscreened. All electrons are taken to have one mean free path λ, which isn't calculated. Correlations that make electrons heavier are left out.", "These are the figures of the magnetic order that is given, and can change much with that order.", "The remaining notes are on the crystal's structure and ground state.", "Without a U, r²SCAN can turn an insulating sulfide or selenide with moments into a metal, as r²SCAN did GaV₄S₈ in our tests, though most such metals had no gap in HSE06 either.", "r²SCAN can give a metal moments that are too large, or that the real one lacks, and can choose the wrong order."], "structure": {"cell": {"a": 6.254, "c": 18.717}, "sites": [["Mn", "3a", 0, 0, 0], ["Ti", "3b", 0, 0, 0.5], ["Ti", "6c", 0, 0, 0.1673], ["Se", "18f", -0.0009, 0.3357, 0.9148]], "relaxed_in": "r²SCAN", "starting_structure": "a calculated one from the Alexandria database"}, "values": {"plasma_frequency_eV": 1.87, "rms_fermi_velocity_1e5_m_per_s": 2.51, "resistivity_times_mean_free_path_1e-16_ohm_m2": 37.2, "lowest_plasma_frequency_eV": 0.76, "highest_plasma_frequency_eV": 2.23, "resistivity_times_mean_free_path_along_best_axis_1e-16_ohm_m2": 26.8, "resistivity_times_mean_free_path_along_worst_axis_1e-16_ohm_m2": 169, "spin_polarisation_of_current_percent": -94}, "ground_state": {"method": "r²SCAN", "program": "dft", "energy_above_hull_meV_per_atom": 1, "magnetic_order": "ferrimagnetic"}, "notes_on_the_results": {"notes": ["The plasma frequency is 2.23 eV in the ab plane and 0.76 along c, with a root mean square of 1.87.", "The resistivity times λ is 26.8 × 10⁻¹⁶ Ω m² in the ab plane and 169 along c, with a harmonic mean of 37.2.", "The mean plasma frequency is 0.33 eV for the majority spin and 1.84 eV for the minority spin, which add in squares. In these sums the two spins have 0.02 and 0.43 states per eV and atom, with root-mean-square velocities of 1.96 and 2.53 × 10⁵ m/s. With one relaxation time, the current's spin polarisation is 94%, in favour of the minority spin."]}, "run_times": {"this_property": ["r²SCAN single point with band energies, 5 runs (10 atoms, 8×8×8 k-mesh, spin-polarised): from 25 s (bands at 74 k-points) to 50 s (bands at 320 k-points) on 16 vCPUs (AMD EPYC), summing to 3.3 min.", "BoltzTraP2, band interpolation and Boltzmann transport, 3 runs (10 atoms, 12 bands): from 4 s (455 irreducible k-points) to 5 s (226 irreducible k-points) on 4 vCPUs (AMD EPYC), summing to 14 s.", "Together these used 53 vCPU-minutes."]}}